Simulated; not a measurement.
{"formula": "Rb3Na2US6", "space_group": "C2/m", "property": "band gap", "method": {"name": "HSE06, without phonons or spin–orbit coupling", "program": "The DFT code, with its own PAW data", "known_error": "We have no test on such magnets, and in our tests on 44 magnetic insulators of 3d metals HSE06 missed the measured gap by 0.7 eV on average."}, "notes": ["Spin–orbit coupling, which is left out, splits the 5f bands of uranium, and may change this gap markedly.", "HSE06 with spin–orbit coupling isn't set up here for magnets.", "The remaining notes are on the crystal's structure and ground state.", "r²SCAN+rVV10 can give a metal moments that are too large, or that the real one lacks, and can choose the wrong order."], "structure": {"cell": {"a": 7.162, "b": 12.369, "c": 7.803, "beta": 107.19}, "sites": [["Rb", "2a", 0, 0, 0], ["Rb", "4g", 0, 0.3188, 0], ["Na", "4h", 0, 0.1652, 0.5], ["U", "2d", 0, 0.5, 0.5], ["S", "4i", 0.276, 0, 0.7025], ["S", "8j", 0.2128, 0.352, 0.6921]], "relaxed_in": "r²SCAN+rVV10", "starting_structure": "a calculated one from the Alexandria database"}, "values": {"band_gap_eV": 0.2, "gap_type": null, "least_direct_gap_eV": null, "band_gap_with_spin_orbit_eV": null, "sizes_of_the_largest_moments_within_atomic_spheres_μB": {"U": 0.26, "S": 0.25}}, "ground_state": {"method": "r²SCAN+rVV10", "program": "dft", "energy_above_hull_meV_per_atom": 88, "band_gap_eV": 0.0, "band_gap_with_spin_orbit_eV": 0.0, "magnetic_order": "ferromagnetic"}, "notes_on_the_results": {"notes": ["By itself the majority spin has a gap of 2.59 eV, and the minority spin one of 0.20.", "The band edges were sought over the whole zone, but the least direct gap wasn't.", "HSE06's state is the lowest that the DFT code found in a search among other orbitals, spin states and valences, in the ground state's cell and magnetic order.", "It lies 3.8 meV per atom below the state that HSE06 reaches without a search, which has no gap.", "Atoms of S whose moments are alike in size in r²SCAN+rVV10, at about 0.15 μB, have from 0.04 to 0.25 μB in it.", "Its electrons have less symmetry than the structure, which wasn't relaxed in that state.", "A distortion would probably widen the gap.", "The search can miss a lower state, and doesn't try orders of the charges or orbitals that need a larger cell.", "The gap is from a k-mesh of 48 points, and changes by under 1% on one of 144.", "The remaining notes are on the crystal's structure and ground state.", "The ground state's Fermi level lies about 0.2 eV below a gap of about 1.1 eV, with 1 hole between them for every 12 atoms."]}, "run_times": {"this_property": ["HSE06 single point (12 atoms, 48 k-points, spin-polarised): 47 s on 16 vCPUs (Intel Xeon).", "HSE06 search for a lower state of the electrons (12 atoms, 48 k-points, spin-polarised): 7.1 min on 16 vCPUs (Intel Xeon).", "HSE06 single point with a search for the band edges (12 atoms, 48 k-points, spin-polarised): 18 s on 16 vCPUs (Intel Xeon).", "HSE06 single point with a search for the band edges, on a denser k-mesh (12 atoms, 144 k-points, spin-polarised): 64 s on 16 vCPUs (Intel Xeon).", "Together these used 2.5 vCPU-hours."]}}